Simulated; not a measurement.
{"step": "CH3C(CH2)CHC(CH3)CH2O* + O* → CH3C(CH)CHC(CH3)CH2O* + OH*", "face": "Ru(0001)", "about": "Part of a network of reactions for the thermal atomic layer deposition of Ru on itself. The slab was cut from the crystal at rev-vdW-DF2's lattice (a = 2.711, c = 4.276 Å), and is 6.4 Å thick, with its lowest 50% of atoms held. In rev-vdW-DF2's tests of this slab with Cl, CO and an adatom, a finer k-mesh than the energies' moved an energy of adsorption by up to 0.01 eV (0.5%), a wider cell (where the site was the same) by 0.01 eV (0.6%), and more held layers by 0.07 eV (3.3%), where the percentages are of those energies' mean size.", "method": "Plane-wave PAW DFT in our DFT code. rev-vdW-DF2 made the structures and vibrations, from starts that learned potentials proposed, and r²SCAN+rVV10, optB88-vdW and RPBE are single points on those structures. optB88-vdW is close kin to rev-vdW-DF2, so their agreement shows little, and RPBE has no dispersion, so it binds large fragments too weakly. A star marks what is adsorbed. Each fragment is alone in its cell on a clean face, where a film that grows is crowded and rough. Energies are electronic, with no zero-point energy unless they say so. The slab is Ru64, with its lowest 32 atoms held, in a cell of 1.02 nm² by 25 Å, with a dipole correction. Its k-mesh is 2×2 shifted for structures and 3×3 shifted for energies, which are extrapolated from a Gaussian smearing of 0.2 eV. Each energy had a search for lower electronic states. rev-vdW-DF2's also tested for a magnet, and the other methods have spin only where it found one. Wavenumbers are with the slab held still, so by the reduced mass the stretch of a bond to one of its atoms is too low, by up to about half where that atom is much the lighter. Reactants and products are each at their lowest found, and apart, from runs that aren't among those timed here. Atoms count as bonded within 1.22 times the sum of their covalent radii plus 0.1 Å, and hollows of different stacking aren't told apart.", "search": "The learned potential PET-MAD began 18 scans and 40 guesses with the bonds half made, and refined the lowest, which it also tried at 24 other places. Another learned potential climbed from 32 copies of the lowest tops. DFT tried 4 of the lowest paths, and a lower one may exist. Moves between sites and conformers are taken to be faster than the step. One calculator jumped between all these structures, which is the likely cause of any warning on its trajectory's energy.", "known_errors": ["Against 15 barriers of small molecules on Ru, Rh, Ir and NiAl, derived from measurements (three are those of functionals that match molecular beams, one of them RPBE), the mean absolute error was 0.41 eV (46% of the mean size) in rev-vdW-DF2, 0.50 (55%) in r²SCAN+rVV10, 0.35 (39%) in optB88-vdW and 0.16 (18%) in RPBE. On average rev-vdW-DF2 put the 7 from the gas 0.56 eV (77%) too low, the 5 splittings on the surface 0.29 eV (31%) too low and the 3 recombinations 0.28 eV (22%) too high. In rev-vdW-DF2, 29 differences between them of over 0.2 eV (0.87 on average) were 58% off, and 86% had the right sign. So rev-vdW-DF2 missed our pass mark (0.2 eV and 25%, with differences under 50% off and 85% right in sign). RPBE met it. Trends between faces are barely tested. No measured case had a halogen, a precursor or a large ligand, or was on Mo or a silicide.", "A random 162 steps were searched again on PET-MAD alone, about three times as hard and from another seed. In rev-vdW-DF2 its top was over 0.1 eV lower (about 14% of a typical barrier) in 24, and that much higher in 11. Only 10 of the lower ones were converged saddles that lead to the products, and those were at most 0.5 eV lower.", "As a test of the program alone, VASP made r²SCAN+rVV10 single points on the same structures for 1099 steps of smaller fragments without spin. Its barriers differed from our DFT code's by a mean 0.004 eV (0.6% of their mean size), and by at most 0.03."], "outcome": "The top is a saddle that was converged on DFT's forces, with a negative curvature along its mode. DFT relaxations from its two sides gave the structures before and after it. Those could stop at 0.05 eV/Å, so either may be a shelf and no true minimum.", "top_above_the_reactants_eV": {"rev-vdW-DF2": 1.44, "r²SCAN+rVV10": 1.55, "optB88-vdW": 1.48, "RPBE": 1.42, "range": "0.13 eV, 9% of their mean size (0.11 eV without RPBE)"}, "reaction_energy_eV": {"rev-vdW-DF2": 0.2, "r²SCAN+rVV10": 0.23, "optB88-vdW": 0.23, "RPBE": 0.13, "range": "0.10 eV, 51% of their mean size (0.03 eV without RPBE)", "signs": "agree"}, "rates": {"about": "By transition-state theory, at kT/h over the highest in free energy of the top and the two sides, with no tunnelling, diffusion or count of equivalent paths. Where two fragments meet, a constant is per site, and is to be multiplied by both coverages. The adsorbate's atoms vibrate harmonically on a rigid slab, with imaginary modes and those under 50 cm⁻¹ raised to that, which understates the entropy of what is loosely bound.", "°C": [200, 300, 400], "forward": {"rev-vdW-DF2_zero_point_change_to_the_top_eV": -0.15, "rev-vdW-DF2_prefactor_over_the_top_at_300_°C_per_s": "2.4e+13", "log10_rate_constant_per_s": {"rev-vdW-DF2": [-0.4, 2.1, 3.9], "r²SCAN+rVV10": [-1.6, 1.1, 3.0], "optB88-vdW": [-0.9, 1.7, 3.5], "RPBE": [-0.1, 2.3, 4.0], "range": [1.5, 1.2, 1.0], "range_without_RPBE": [1.2, 1.0, 0.9]}}, "backward": {"rev-vdW-DF2_zero_point_change_to_the_top_eV": -0.13, "rev-vdW-DF2_prefactor_over_the_top_at_300_°C_per_s": "9.5e+12", "log10_rate_constant_per_s": {"rev-vdW-DF2": [1.1, 3.2, 4.7], "r²SCAN+rVV10": [0.3, 2.5, 4.1], "optB88-vdW": [0.9, 3.1, 4.6], "RPBE": [0.6, 2.8, 4.4], "range": [0.8, 0.7, 0.6], "range_without_RPBE": [0.8, 0.7, 0.6]}}}, "in_rev-vdW-DF2": {"apart": {"CH3C(CH2)CHC(CH3)CH2O*": "C to 3 Ru; C to 1 Ru (×2); C to 2 Ru; O to 2 Ru", "O*": "O to 3 Ru", "CH3C(CH)CHC(CH3)CH2O*": "C to 3 Ru; H to 1 Ru; C to 1 Ru (×3); O to 2 Ru", "OH*": "O to 3 Ru"}, "along_the_path": {"before": {"eV_against_the_top_on_the_structures_mesh": -1.09, "parting_C1–H2_Å": 1.09, "forming_H2–O20_Å": 2.43, "bonded": "C to 1 Ru (×4); O to 2 Ru; O to 3 Ru"}, "top": {"eV_against_the_top_on_the_structures_mesh": 0.0, "parting_C1–H2_Å": 1.47, "forming_H2–O20_Å": 1.28, "bonded": "C to 3 Ru; H to 1 Ru; C to 1 Ru (×3); O to 2 Ru; O to 3 Ru"}, "after": {"eV_against_the_top_on_the_structures_mesh": -1.01, "parting_C1–H2_Å": 4.28, "forming_H2–O20_Å": 0.97, "bonded": "C to 3 Ru; C to 1 Ru (×3); O to 2 Ru; O to 3 Ru"}}, "at_the_top": {"bonds_to_the_slab_Å": {"C1–Ru(s)": [2.15, 2.23, 2.41], "H2–Ru(s)": [1.91], "C4–Ru(s)": [2.19], "C9–Ru(s)": [2.29], "C11–Ru(s)": [2.21], "O19–Ru(s)": [2.11, 2.15], "O20–Ru(s)": [2.05, 2.14, 2.18]}, "own_bonds_Å": {"C1–C4": 1.45, "C4–C5": 1.51, "C4–C9": 1.48, "C9–C11": 1.45, "C11–C12": 1.52, "C11–C16": 1.53, "C16–O19": 1.44}, "bader_charge_e": -1.67, "bader_charges_e": {"C1": -0.46, "C4": -0.07, "C5": 0.03, "C9": -0.13, "C11": -0.09, "C12": 0.02, "C16": 0.48, "O19": -1.0, "O20": -0.94}, "work_function_eV": {"clean": 5.3, "with_it": 4.21}, "d_band_centre_of_the_bonded_atoms_when_clean_eV": -1.46, "largest_move_of_a_slab_atom_Å": 0.1, "wavenumbers_cm-1": "1570i 85 105 125 140 166 206 224 245 264 270 289 304 334 353 362 394 409 429 479 509 560 621 712 767 839 897 916 934 947 985 999 1005 1036 1096 1128 1195 1206 1264 1295 1314 1339 1349 1367 1387 1411 1417 1424 1427 1432 2605 2841 2866 2897 2901 2912 2943 2969 2997 3073", "structure_Å": "C1 0.00 0.00 1.64; H2 0.71 1.27 1.82; H3 0.90 -0.57 2.04; C4 -1.26 -0.47 2.18; C5 -1.27 -1.61 3.17; H6 -2.21 -2.18 3.11; H7 -1.18 -1.22 4.20; H8 -0.44 -2.31 2.99; C9 -2.50 0.32 2.09; H10 -3.39 -0.30 2.30; C11 -2.72 1.74 2.28; C12 -1.68 2.63 2.93; H13 -0.65 2.33 2.74; H14 -1.80 3.68 2.60; H15 -1.83 2.63 4.03; C16 -4.14 2.14 2.70; H17 -4.08 2.90 3.49; H18 -4.70 1.27 3.09; O19 -4.94 2.70 1.65; O20 1.57 2.14 1.44; Ru(s) -1.25 -0.96 0.05; Ru(s) 1.48 -1.00 0.01; Ru(s) 0.09 1.41 0.01; Ru(s) -2.59 1.43 0.09; Ru(s) -5.33 1.45 0.00; Ru(s) -3.99 3.72 0.01; Ru(s) 2.87 1.38 0.05; Ru(s) 1.45 3.78 0.06"}}, "run_times": ["a search for a fragment's poses with the learned potential PET-MAD (83 atoms): 460 s on 16 vCPUs (AMD EPYC).", "a search for a step's saddles with the learned potential PET-MAD (84 atoms): 1,127 s on 16 vCPUs (AMD EPYC).", "rev-vdW-DF2 search for a saddle and its ends in our DFT code, with the learned potential PET-MAD choosing the steps, 2 runs (84 atoms): 637 to 892 s each on 16 vCPUs (AMD EPYC).", "rev-vdW-DF2 relaxation of a slab in our DFT code (64 atoms): 29 s on 16 vCPUs (AMD EPYC).", "rev-vdW-DF2 single point on a slab in our DFT code, with a search for lower electronic states, 3 runs (64 to 84 atoms): 18 to 319 s each on 16 vCPUs (AMD EPYC).", "r²SCAN+rVV10 single point on a slab in our DFT code, with a search for lower electronic states, 2 runs (64 to 84 atoms): 115 to 136 s each on 16 vCPUs (AMD EPYC).", "optB88-vdW single point on a slab in our DFT code, with a search for lower electronic states, 2 runs (64 to 84 atoms): 35 to 49 s each on 16 vCPUs (AMD EPYC).", "RPBE single point on a slab in our DFT code, with a search for lower electronic states, 2 runs (64 to 84 atoms): 31 to 41 s each on 16 vCPUs (AMD EPYC).", "searches for saddles and their ends with a learned potential, and not DFT (84 atoms): 13 s on one shared H100.", "rev-vdW-DF2 force constants of an adsorbate by finite differences in our DFT code, 4 runs (84 atoms): 395 to 649 s each on 16 vCPUs (AMD EPYC)."]}